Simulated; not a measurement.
{"material": "amorphous Sb₃₅Ge₂₅Se₄₀", "nominal_atomic_percent": {"Ge": 25.0, "Sb": 35.0, "Se": 40.0}, "how_its_cells_were_made": "A learned potential (a NEP) cooled 6 melts of about 100 atoms (starting temperature 1200 K) at 0.7 K/ps, under 0.3 GPa, and another, PET-MAD, annealed them. VASP, in r²SCAN+rVV10 without spin, then relaxed each glass's atoms and volume at 0 K. The melts were cooled under a load, which was chosen to bring six trial glasses near their measured densities. So fast a quench leaves more disorder than a real glass has, and the composition may really crystallise or unmix.", "cell": "Number 6 of 6. One cell's values scatter about the glass's.", "atoms_in_the_cell": {"Ge": 26, "Sb": 36, "Se": 41}, "structure": {"method": "A learned potential's quench, last relaxed in r²SCAN+rVV10 by our DFT code.", "cubic_cell_side_angstrom": 14.432, "positions_angstrom": {"Ge": [[9.02, 4.01, 7.86], [9.97, 4.87, 3.61], [1.52, 3.9, 14.03], [11.86, 7.69, 3.64], [7.52, 5.15, 14.37], [2.2, 6.2, 9.08], [11.45, 1.18, 4.34], [7.01, 10.44, 7.18], [8.01, 0.72, 14.31], [7.38, 12.47, 8.61], [1.3, 4.19, 10.27], [9.91, 2.13, 0.72], [6.85, 2.14, 2.95], [3.24, 2.85, 10.76], [1.52, 0.61, 8.27], [8.07, 7.4, 6.21], [1.86, 11.24, 1.16], [8.41, 3.79, 1.93], [3.69, 12.07, 9.57], [8.67, 6.58, 10.29], [11.75, 2.96, 13.52], [8.89, 4.95, 12.25], [8.74, 2.65, 11.3], [1.28, 11.56, 6.8], [14.23, 10.63, 11.67], [0.91, 12.74, 12.44]], "Sb": [[9.26, 9.12, 14.24], [11.33, 4.53, 9.19], [5.08, 2.31, 4.99], [4.02, 4.84, 3.05], [2.33, 1.42, 4.7], [11.46, 13.54, 12.1], [9.59, 0.74, 6.24], [10.12, 13.1, 9.53], [1.26, 3.81, 3.62], [13.9, 3.52, 1.35], [2.76, 1.66, 13.13], [7.26, 8.05, 3.37], [12.71, 12.53, 6.52], [12.96, 3.19, 7.05], [2.5, 0.41, 2.03], [13.65, 8.69, 5.91], [3.28, 5.83, 0.37], [4.83, 9.64, 13.76], [8.32, 11.34, 1.44], [5.2, 3.92, 13.86], [5.65, 13.73, 4.91], [4.94, 9.38, 4.54], [7.89, 10.33, 11.99], [0.26, 5.23, 5.9], [5.25, 4.58, 11.05], [13.35, 10.97, 4.14], [14.05, 0.64, 1.35], [6.86, 7.73, 0.47], [14.38, 0.8, 12.9], [13.38, 8.96, 0.35], [10.86, 14.42, 2.04], [10.22, 10.27, 10.17], [3.04, 5.08, 6.74], [0.65, 10.17, 9.18], [8.28, 0.07, 3.79], [2.97, 8.86, 1.61]], "Se": [[5.79, 12.61, 10.45], [0.69, 8.77, 12.87], [2.39, 12.51, 3.11], [13.57, 0.4, 5.04], [3.25, 6.79, 4.66], [0.24, 4.94, 12.24], [3.8, 6.75, 10.78], [3.53, 12.39, 7.22], [12.58, 9.99, 7.98], [10.15, 12.52, 6.11], [10.84, 7.08, 9.38], [7.0, 11.14, 4.87], [5.37, 8.7, 7.08], [11.12, 10.0, 3.22], [10.75, 6.45, 1.89], [8.5, 3.39, 5.67], [8.68, 12.86, 13.8], [7.0, 8.2, 10.76], [0.27, 7.59, 9.15], [9.11, 9.31, 7.3], [13.95, 11.53, 0.74], [10.36, 6.46, 5.46], [1.76, 9.32, 6.02], [7.03, 1.27, 12.2], [10.99, 1.81, 11.42], [2.21, 13.74, 10.55], [11.87, 10.67, 12.28], [12.83, 13.43, 9.9], [3.1, 9.97, 10.37], [0.52, 7.84, 2.07], [6.01, 0.64, 1.22], [11.13, 5.23, 12.88], [5.66, 11.07, 1.33], [7.47, 5.82, 8.28], [2.93, 12.31, 13.72], [6.61, 5.62, 3.56], [11.96, 3.54, 4.04], [14.33, 2.42, 9.31], [6.6, 14.33, 7.21], [7.9, 2.3, 9.13], [3.64, 1.81, 8.65]]}}, "density": {"method": "The volume that VASP's r²SCAN+rVV10 gave after the learned potential's quench.", "known_error": "It was about 4% under the measured density in 32 chalcogenide glasses and films.", "g_per_cm3": 5.25}, "thermal_conductivity": {"method": "Calculated by the harmonic theory of Allen and Feldman, in r²SCAN+rVV10 without spin, by our plane-wave PAW DFT code. That relaxed the cell's atoms again at its volume, to 0.003 eV/Å, and found its force constants by perturbation theory, at 300 eV and Γ. They were interpolated to 4×4×4 wavevectors, with the long-ranged forces of the Born charges. A mode's diffusivity sums its couplings to the others by the heat flux, and we gave that sum's delta function a Gaussian's standard deviation of 0.36 meV, which is four spacings of the lower half of the modes. The modes have Bose–Einstein statistics, and the structure is frozen at every temperature. Anharmonicity, the long free paths of sound waves, any electrons' heat and a film's interfaces are left out.", "known_error": "It usually reads low, and it failed its check on changes. For about 35 chalcogenide glasses and films at room temperature, it gave a median of about 0.75 of the measured value, and 0.6 to 1.15 for eight in ten. Most bulk selenides read about 0.7, as did Ge₂Sb₂Te₅, the best-measured film, while one laboratory's films and two Te-rich glasses mostly read high. It followed the changes among bulk Ge–Ga–Se glasses, but among like tellurides it did worse than assuming none. Other temperatures are unchecked, and many such glasses soften or crystallise below 600 K.", "at_300_k_w_per_m_k": 0.166, "along_x_y_and_z_at_300_k_w_per_m_k": [0.141, 0.185, 0.171], "by_temperature_w_per_m_k": {"100 K": 0.151, "150 K": 0.16, "200 K": 0.163, "250 K": 0.165, "300 K": 0.166, "400 K": 0.167, "500 K": 0.167, "600 K": 0.167}}, "dielectric_response": {"method": "Perturbation theory in r²SCAN+rVV10 by our DFT code, on one shifted k-point, with the ions' part from the harmonic modes at Γ. One soft mode can dominate that part in a cell.", "known_error": "These weren't checked against measurements, and defect levels in a quenched cell's gap can inflate them. In 99 chalcogenide cells the electronic constant was a median 6% above that of a method in VASP, and the static one 9%. In this cell, the program warned that the k-points may be too few for this response.", "electronic_dielectric_constant": 16.3, "static_dielectric_constant": 35.7, "mean_born_charges_e": {"Ge": 1.78, "Sb": 1.3, "Se": -2.27}}, "run_times": ["r²SCAN+rVV10 relaxation, perturbation theory with a field and Allen–Feldman sums in our DFT code (103 atoms): 834 s on 16 vCPUs (AMD EPYC)."]}